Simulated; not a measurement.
{"formula": "In7GaBi4", "space_group": "C2/m", "property": "plasma frequency and Fermi velocity", "method": {"name": "r²SCAN+rVV10", "program": "The DFT code and BoltzTraP2 26.3.1", "known_error": "In our tests on 28 metals, its plasma frequencies missed the measured ones by 13% in the median and were mostly too high, most of all in the magnets Fe and FeSn, at 1.7 and 2.6 times the measured."}, "notes": ["BoltzTraP2 interpolated the bands from 10500 irreducible k-points. The sums over the Fermi surface are at 300 K, without spin–orbit coupling. The plasma frequency is Drude's, unscreened. All electrons are taken to have one mean free path λ, which isn't calculated. Correlations that make electrons heavier are left out."], "caution": "The crystal's structure or ground state is in some doubt; see the notes after the results.", "structure": {"cell": {"a": 14.878, "b": 5.632, "c": 10.625, "beta": 126.15}, "sites": [["In", "2a", 0, 0, 0], ["In", "4i", 0.1477, 0, 0.8446], ["In", "4i", 0.2933, 0, 0.7165], ["In", "4i", 0.4533, 0, 0.5954], ["Ga", "2b", 0, 0.5, 0], ["Bi", "4i", 0.1086, 0, 0.3668], ["Bi", "4i", 0.2835, 0, 0.2027]], "relaxed_in": "r²SCAN+rVV10", "starting_structure": "a calculated one from the Alexandria database"}, "values": {"plasma_frequency_eV": 4.95, "rms_fermi_velocity_1e5_m_per_s": 8.53, "resistivity_times_mean_free_path_1e-16_ohm_m2": 18.2, "lowest_plasma_frequency_eV": 3.65, "highest_plasma_frequency_eV": 6.16, "resistivity_times_mean_free_path_along_best_axis_1e-16_ohm_m2": 12.7, "resistivity_times_mean_free_path_along_worst_axis_1e-16_ohm_m2": 29.5}, "ground_state": {"method": "r²SCAN+rVV10", "program": "dft", "energy_above_hull_meV_per_atom": 103, "magnetic_order": "none"}, "notes_on_the_results": {"notes": ["The plasma frequency is 6.16 eV along b, 4.71 at 12° from [101] and 3.65 at 11° from [10−1], with a root mean square of 4.95. On their own k-mesh, these sums have 0.39 states per eV and atom at the Fermi level.", "The resistivity times λ is 12.7 × 10⁻¹⁶ Ω m² along b, 19.1 at 12° from [101] and 29.5 at 11° from [10−1], with a harmonic mean of 18.2.", "The remaining notes are on the crystal's structure and ground state.", "Started from a learned potential's guess instead, DFT relaxes the crystal into another form, with space group C2/m and 30.01 Å³ per atom, which is 28 meV per atom lower, and which the energy above the hull doesn't count."]}, "run_times": {"this_property": ["r²SCAN+rVV10 single point with band energies, 17 runs (12 atoms, 144 k-points): from 25 s (bands at 69 k-points) to 2.8 min (bands at 1,750 k-points) on 16 vCPUs, summing to 25 min.", "BoltzTraP2, band interpolation and Boltzmann transport, 4 runs (12 atoms, 7 bands): from 4 s (69 irreducible k-points) to 12 s (1,231 irreducible k-points) on 4 vCPUs (AMD EPYC), summing to 30 s.", "BoltzTraP2, band interpolation and Boltzmann transport, 2 runs (12 atoms, 7 bands): 40 s (3,554 irreducible k-points) and 4.9 min (10,500 irreducible k-points) on 32 vCPUs (AMD EPYC).", "Together these used 9.6 vCPU-hours."]}}